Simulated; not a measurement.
{"formula": "HgO", "space_group": "P3_221", "property": "surface energy and band edges", "of": {"face": "(2 0 -2 1)", "terminations": ["O, with half a plane of Hg at 0.14 Å and Hg at 0.42 Å beneath it as cut", "O, with half a plane of Hg at 0.14 Å and Hg at 0.42 Å beneath it as cut"]}, "method": {"name": "r²SCAN+rVV10 on a slab, with HSE06 for the band edges that are marked so", "program": "dft", "known_error": "In our tests on ten faces, ionisation energies were on average 0.4 eV off in HSE06 and 0.8 in r²SCAN, and up to 1.1 and 1.7 too low (MgO), and seven faces' affinities 0.3 and 0.4 eV off on average, and up to 0.9 and 1.2; the surface energy is untested."}, "notes": ["The band edges are the crystal's own, and leave out the face's states in the gap, which either side may hold.", "Layers, chains or molecules can stay where the learned potential left them, with forces under the limit, so the outer atoms' moves are unsure.", "The cut isn't flat, but goes round some atoms.", "The slab's two sides end in the same planes, but their atoms may lie differently, so its energy and stress are their means, and any pair of numbers has one for each.", "The slab is bare and stoichiometric. A learned potential (PET-OMat) chose its cut and starting positions, from which r²SCAN+rVV10 relaxed it, with its middle held. A reconstruction may have been missed.", "The values leave out spin–orbit coupling.", "The remaining notes are on the crystal's structure and ground state.", "The gap in r²SCAN+rVV10 is typically 20 to 30% too narrow, by our tests."], "caution": "Some of these results are doubtful; see the notes after them.", "values": {"mean_surface_energy_J_per_m2": 0.65, "ionisation_energy_eV": [6.39, 6.39], "electron_affinity_eV": [4.82, 4.82], "ionisation_energy_hse06_eV": [6.97, 6.97], "electron_affinity_hse06_eV": [4.55, 4.55], "filled_surface_states_above_valence_top_eV": 0.11, "mean_tensile_surface_stress_averaged_over_directions_N_per_m": 0.0, "outer_atoms_move_out_from_slab_middle_A": [{"O": -0.08}, {"O": -0.08}]}, "structure": {"cell": {"a": 3.567, "c": 8.732}, "sites": [["Hg", "3a", 0.2426, 0, "2/3"], ["O", "3b", 0.537, 0, "1/6"]], "relaxed_in": "r²SCAN+rVV10", "starting_structure": "a calculated one from the Materials Project", "slab": {"atoms": 132, "thickness_A": 16.7, "surface_cell": {"a": 7.13, "b": 17.83, "gamma": 84.3}}}, "ground_state": {"method": "r²SCAN+rVV10", "program": "dft", "energy_above_hull_meV_per_atom": 0, "magnetic_order": "none"}, "notes_on_the_results": {"notes": ["Relaxing forms new Hg–O bonds of 1.99 Å in place of severed ones.", "It moves Hg atoms by up to 1.2 Å, so the values are of a face that has rearranged, and may no longer end as it was cut.", "The cut breaks 1.6 Hg–O (2.04 Å) bonds per nm², besides 22.1 Hg–O (2.81 to 2.86 Å) contacts, for the two new faces together."]}, "run_times": {"this_property": ["The learned potential PET-OMat, first guess at the structure, which DFT may not use (6 atoms): 8 s on 4 vCPUs (Intel Xeon).", "The learned potential PET-OMat, screening and relaxations of candidate slabs, 3 runs (at most 128 atoms): from 70 s (1 face) to 4.8 min (14 faces) on 16 vCPUs (AMD EPYC), summing to 8.5 min.", "r²SCAN+rVV10 relaxation in a fixed cell, 6 runs (cell with vacuum): from 49 s (42 atoms, 10 k-points, 2 steps) to 31 min (132 atoms, 3 k-points, 6 steps) on 16 vCPUs, summing to 71 min.", "r²SCAN+rVV10 single point, 9 runs (cell with vacuum): from 19 s (30 atoms, 18 k-points) to 19 min (132 atoms, 6 k-points) on 16 vCPUs, summing to 46 min.", "r²SCAN+rVV10 single point, 5 runs: from 10 s (6 atoms, 168 k-points) to 46 s (36 atoms, 4 k-points, cell with vacuum) on 4 vCPUs (AMD EPYC), summing to 2.2 min.", "r²SCAN+rVV10 single point with band energies, 3 runs (cell with vacuum): from 3.4 min (54 atoms, 12 k-points, bands at 20 k-points) to 36 min (132 atoms, 6 k-points, bands at 17 k-points) on 16 vCPUs, summing to 43 min.", "r²SCAN+rVV10 single point with band energies, 2 runs (6 atoms, bands at 1 k-point): 3 s (72 k-points) and 4 s (144 k-points) on 4 vCPUs (AMD EPYC).", "HSE06 single point with band energies (6 atoms, 144 k-points, bands at 4 k-points): 37 s on 16 vCPUs (AMD EPYC).", "HSE06 single point, 2 runs (cell with vacuum): 4.0 min (36 atoms, 4 k-points) and 8.6 min (30 atoms, 8 k-points) on 16 vCPUs.", "HSE06 single point (84 atoms, 2 k-points, cell with vacuum): 32 min on 32 vCPUs (AMD EPYC).", "Together these used 66 vCPU-hours.", "These runs were for 3 cuts of its faces together."]}}